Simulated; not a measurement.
{"formula": "Ge", "space_group": "Fd-3m", "property": "relaxed structure and ground state", "method": {"name": "r²SCAN+D3", "program": "dft", "in_general": "The crystal is relaxed with density functional theory in a plane-wave PAW code, using r²SCAN+D3, with spin. That is r²SCAN, a meta-GGA functional, with the D3(BJ) correction for dispersion forces. DFT starts from a learned potential's guess (PET-MAD or PET-OMat) where that lies near the starting structure, and from the starting structure too where the guess goes far. A few collinear magnetic orders are tried wherever a moment survives, and the relaxation keeps the starting symmetry unless such an order lowers it. All this is at 0 K, for perfectly ordered crystals, without zero-point energy, spin–orbit coupling or a Hubbard U. D3 adds an attraction between pairs of atoms, whose strength goes by their elements and their numbers of neighbours. It is used with Becke–Johnson damping and without its three-body term. D4 has one, but its pair terms differ too, since they depend on charges and have other fitted numbers. In the binding between layers, chains or molecules, that difference outweighed the triples in about half of 38 crystals that we compared. For some elements the pairs' strength can change abruptly with the number of neighbours, which put steps of up to 75 meV per atom in the energies of their measured crystals as we scaled the cells. Such steps turned up with Cr, Mn, Fe, Co, Ni, Ge, Mo, Tc, Ru, Pd, In, Sn, W, Re, Tl and Pb, though seldom with some of them."}, "notes": ["The dispersion term of r²SCAN+D3 can change abruptly with an atom's number of neighbours. As we scaled measured crystals' cells, this put steps of up to 5 meV per atom in the energies of some with Ge. We didn't check this crystal or its elements' references for such a step. One could make its cell and energy wrong."], "structure": {"origin_choice": 2, "cell": {"a": 5.648}, "sites": [["Ge", "8a", 0.125, 0.125, 0.125]], "relaxed_in": "r²SCAN+D3", "starting_structure": "a measured one from the Crystallography Open Database", "before_relaxation": {"space_group": "Fd-3m", "origin_choice": 2, "cell": {"a": 5.658}, "sites": [["Ge", "8a", 0.125, 0.125, 0.125]]}}, "values": {"volume_Å3_per_atom": 22.53, "density_g_per_cm3": 5.35, "formation_energy_eV_per_atom": 0.0, "band_gap_eV": 0.48, "least_direct_gap_eV": 0.49, "magnetic_order": "none"}, "measured": ["Measured at 298 K: a = 5.658 Å (Hom et al., Journal of Applied Crystallography, 1975; COD 9011999). The relaxed volume is 0.5% smaller."], "notes_on_the_results": {"notes": ["Relaxed Ge: space group Fd-3m, 2 atoms in the primitive cell, 22.53 Å³ per atom, 5.35 g/cm³", "Neighbours: Ge has 4 Ge at 2.45 Å [tetrahedron].", "Formation energy: 0.000 eV per atom, from Ge (space group Fd-3m).", "Magnetism: no moments survive from a start with parallel spins.", "Band gap (r²SCAN+D3): 0.48 eV, indirect, from Γ to L. The least direct gap is 0.49 eV, at Γ."]}, "run_times": {"this_calculation": ["r²SCAN+D3 single point, 2 runs (2 atoms): 2 s (6×6×6 k-mesh, spin-polarised) and 2 s (1,024 k-points) on 4 vCPUs (Intel Xeon).", "r²SCAN+D3 relaxation (2 atoms, 7×7×7 k-mesh, 4 steps): 2 s on 4 vCPUs (Intel Xeon).", "r²SCAN+D3 single point with band energies, 3 runs (2 atoms, 8×8×8 k-mesh): from 1 s (bands at 11 k-points) to 2 s (bands at 12 k-points) on 4 vCPUs (Intel Xeon), summing to 5 s.", "s-dftd3, D3 dispersion energies at several volumes (2 atoms): 1 s on 4 vCPUs (AMD EPYC).", "Together these used 48 vCPU-seconds."]}}